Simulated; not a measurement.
{"formula": "Ni3BAs", "space_group": "C2/m", "property": "orbital make-up of the electronic states", "method": {"name": "r²SCAN, with Löwdin's projections of the states", "program": "our DFT code", "known_error": "In our tests on 61 crystals, our DFT code and VASP agreed within 0.05 eV on a centre and 1 point on a share nine times in ten, but another choice of orbitals often changes a share by 10 to 60% of itself, and typically moves a centre by 0.1 eV, or by 0.3 for an early metal's d and 0.7 for a metal's p."}, "notes": ["Our DFT code projects the states on free atoms' orbitals, made orthogonal by Löwdin's method, and our own script averages over energy, so counts and shares are approximate.", "A shell's centre is the mean energy of the middle 80% of its filled states, over all its element's atoms, and its marks are the means around their 10% and 90% points. Its count includes its share of the bonds, so a formally empty shell has one too.", "Energies are from the Fermi level, and states are counted down to −12 eV, or −17 for B 2p, As 4s and As 4p. A shell may have gaps between its marks, so its centre is a mean and needn't be a level. Weight in a distant band can pull a mark far out, and the centre too.", "Densities of states are of both spins, and are converged to about 5%, except beside narrow peaks and in dips. Those at the Fermi level are averaged over about 0.1 eV, so beside a steep edge they take in its tail.", "The rest of the states lies in shells that aren't named, such as most elements' outer s, or in no orbital, as between the atoms. Most metals' empty p shells aren't projected on, so their neighbours' counts and shares take in part of that weight."], "values": {"filled_shells": {"Ni 3d": {"electrons_per_atom": 8.8, "centre_eV": -2.39, "lower_mark_eV": -4.6, "upper_mark_eV": -1.0}, "B 2p": {"electrons_per_atom": 2.8, "centre_eV": -5.74, "lower_mark_eV": null, "upper_mark_eV": -2.1}, "As 4s": {"electrons_per_atom": 1.7, "centre_eV": -12.19, "lower_mark_eV": -14.0, "upper_mark_eV": -5.7}, "As 4p": {"electrons_per_atom": 3.6, "centre_eV": -5.04, "lower_mark_eV": -7.6, "upper_mark_eV": -1.8}}, "states_at_the_fermi_level_per_eV_per_atom": 0.36, "mean_states_per_eV_per_atom_in_ranges_from_the_fermi_level": {"−1.5 to 0 eV": 1.01, "−0.3 to 0 eV": 0.38, "0 to 0.3 eV": 0.33, "0 to 1.5 eV": 0.39}, "shares_at_the_fermi_level_percent": {"Ni 3d": 65, "As 4p": 15, "B 2p": 8, "As 4s": 3, "the rest": 8}, "states_at_the_fermi_level_per_eV_per_atom_of_its_element": {"Ni 3d": 0.39, "B 2p": 0.15, "As 4s": 0.063, "As 4p": 0.27}}, "structure": {"cell": {"a": 12.136, "b": 3.067, "c": 5.988, "beta": 103.55}, "sites": [["Ni", "4i", 0.1026, 0, 0.1103], ["Ni", "4i", 0.2262, 0, 0.7697], ["Ni", "4i", 0.3914, 0, 0.5427], ["B", "4i", 0.2171, 0, 0.4171], ["As", "4i", 0.433, 0, 0.1843]], "relaxed_in": "r²SCAN", "starting_structure": "a calculated one from the Alexandria database"}, "ground_state": {"method": "r²SCAN", "program": "our DFT code", "energy_above_hull_meV_per_atom": 67, "magnetic_order": "none"}, "notes_on_the_results": {"notes": ["Part of B 2p lies far down, among the s bands, which pull its lower mark down to −9.9 eV, so that isn't given as a value.", "Within 1.5 eV of the Fermi level the density of states, per eV and atom and averaged over about 0.1 eV, is highest (2.51) at −1.45 eV. It stays above half of that from −2.53 to −1.12 eV, which reaches beyond those 1.5 eV. Within 1.5 eV of the Fermi level it is lowest (0.31) at +0.20 eV."]}, "run_times": {"this_property": ["Our DFT code, r²SCAN single point with density of states (10 atoms, 864 k-points, 5,324-point k-mesh for the density of states): 83 s on 16 vCPUs (AMD EPYC)."]}}